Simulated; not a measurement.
{"formula": "Sr6As2PCl3", "space_group": "C2/m", "property": "refractive index and optical absorption", "method": {"name": "r²SCAN+rVV10 by independent particles, moved to HSE06's gap, without excitons, local fields, phonons or spin–orbit coupling", "program": "dft", "known_error": "In our tests on 54 crystals with direct gaps over 1.2 eV, it missed the refractive index measured below the gap by 3% on average, while Abbe numbers were about a quarter too high, and absorption near the edge was often only half the measured."}, "notes": ["The onsets share the error of HSE06's gap. In our tests on 150 semiconductors to which it gave 1 to 4 eV, HSE06 missed the measured gap by 0.3 eV on average, and was up to about 1 eV too narrow in ionic ones.", "Coordinates of k are in the reciprocal axes of the conventional cell.", "The remaining notes are on the crystal's structure and ground state.", "The gap in r²SCAN+rVV10 is typically 20 to 30% too narrow, by our tests."], "caution": "Some of these results are doubtful; see the notes after them.", "values": {"refractive_index_at_long_wavelengths": 2.3, "electronic_permittivity": 5.27, "refractive_index_at_589_nm": 2.69, "refractive_index_at_589_nm_by_polarisation": {"perpendicular to the ab plane": 2.55, "along b": 2.76, "along a": 2.76}, "birefringence_at_long_wavelengths": 0.018, "birefringence_at_589_nm": 0.216, "abbe_number": null, "onset_of_direct_absorption_at_1_per_μm_eV": 2.17, "onset_above_band_gap_eV": 0.11, "onset_of_direct_absorption_at_10_per_μm_eV": 2.48, "direct_absorption_at_589_nm_per_μm": 0, "efficiency_of_an_ideal_solar_cell_0.5_μm_thick_by_direct_absorption_percent": 17.9}, "structure": {"cell": {"a": 7.735, "b": 13.397, "c": 7.466, "beta": 110.2}, "sites": [["Sr", "4i", 0.2541, 0, 0.7761], ["Sr", "8j", 0.2393, 0.1643, 0.2248], ["As", "4g", 0, 0.3332, 0], ["P", "2a", 0, 0, 0], ["Cl", "2d", 0, 0.5, 0.5], ["Cl", "4h", 0, 0.1654, 0.5]], "relaxed_in": "r²SCAN+rVV10", "starting_structure": "a calculated one from the Alexandria database"}, "ground_state": {"method": "r²SCAN+rVV10", "program": "dft", "energy_above_hull_meV_per_atom": 20, "magnetic_order": "none"}, "notes_on_the_results": {"notes": ["Every transition is moved up by 0.40 eV, which makes the least direct gap 2.16 eV, as in HSE06. The band gap in HSE06 is 2.05 eV, and without phonons nothing is absorbed between the two.", "The transition across r²SCAN+rVV10's least direct gap, at the zone-boundary point k = (0.5, 0.5, −0.5), is weak: its Kane energy 2|p|²/m is 0.80 eV, as a mean over polarisations. The first transition at that point whose mean Kane energy is 1 eV or more lies 1.85 eV higher.", "Some polarisation reaches 1 per μm at 2.16 eV, and at 2.44 eV all of them do, a spread of 0.27 eV. The first polarisation lies along a and the last perpendicular to the ab plane, 90° apart.", "Up to 9 eV, the mean ε₂, smoothed by 0.1 eV, has 6 peaks, of which the lowest in energy and the most prominent are 3.6 at 2.9 eV, 5.9 at 4.4 eV, 5.4 at 6.5 eV and 5.0 at 7.3 eV.", "The mean index rises by 0.2487 from 656 to 486 nm, for an Abbe number of 6.8, which doesn't count, since the crystal absorbs at or near those wavelengths.", "Sunlight (AM1.5G) offers 13.4 mA/cm² above the band gap of 2.05 eV, of which a film 500 nm thick on a mirror, with no reflection at its front, absorbs 11.1 by direct transitions. With only the radiative loss of a perfect absorber with that gap, a film's efficiency would be 17.9%.", "Spin–orbit coupling, which is left out, narrows the band gap by 0.06 eV, and may move the onsets by as much. The absorption at 589 nm could then be much stronger."]}, "run_times": {"this_property": ["HSE06 single point with band energies (12 atoms, 3×3×3 k-mesh, bands at 6 k-points): 11 s on 16 vCPUs (AMD EPYC).", "r²SCAN+rVV10 single point with independent-particle optics (12 atoms, 60 k-points, 152 bands, k·p interpolation between the k-points): 2.2 min on 4 vCPUs (Intel Xeon).", "r²SCAN+rVV10 single point with independent-particle optics (12 atoms, 60 k-points, 1 k-point for the optics, 53 empty bands): 49 s on 4 vCPUs (Intel Xeon).", "Together these used 15 vCPU-minutes."]}}